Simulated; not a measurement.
{"step": "OH* → H* + O*", "covered_by": "Si*, 14 in the cell, or 13.4 a nm²", "face": "δ-Ni₂Si(100)", "about": "Part of a network of reactions for the thermal atomic layer deposition of Ni2Si on itself. The slab was cut from the crystal at rev-vdW-DF2's lattice (a = 5.016, b = 3.715, c = 7.040 Å), and is 6.9 Å thick, with its lowest 44% of atoms held and Ni outermost. In rev-vdW-DF2 it had the lowest surface energy, by only 1 to 3%, of 57 endings of 9 low-index faces that aren't polar, each in its smallest cell, at chemical potentials midway between those of the film's equilibria with its two neighbouring solids. In rev-vdW-DF2's tests of this slab with Cl, CO and an adatom, a finer k-mesh than the energies' moved an energy of adsorption by up to 0.007 eV (0.5%), a wider cell (where the site was the same) by 0.009 eV (0.7%), and more held layers by 0.07 eV (5.0%), where the percentages are of those energies' mean size. The film is taken to be this form of the crystal, though it may grow in another, or be amorphous.", "method": "Plane-wave PAW DFT in our DFT code. rev-vdW-DF2 made the structures and vibrations, from starts that learned potentials proposed, and r²SCAN+rVV10, optB88-vdW and RPBE are single points on those structures. optB88-vdW is close kin to rev-vdW-DF2, so their agreement shows little. RPBE has no dispersion, so it binds large fragments too weakly, to the slab and to each other. A star marks what is adsorbed. Energies are electronic, with no zero-point energy unless they say so. PET-MAD ran with D3 dispersion. The slab is Ni48Si24, with its lowest 32 atoms held, in a cell of 1.05 nm² by 22.5 Å, with a dipole correction. Its k-mesh is 2×2 shifted for structures and 3×3 for energies, which are extrapolated from a Gaussian smearing of 0.2 eV. Each energy had a search for lower electronic states. rev-vdW-DF2's also tested for a magnet, and the other methods have spin only where it found one. In a bond or a structure the slab's atoms are marked (s) and the layer's (l), and z is from the slab's highest atom under the layer alone. Atoms count as bonded within 1.22 times the sum of their covalent radii plus 0.1 Å, and hollows of different stacking aren't told apart. Wavenumbers are with the slab held still, so by the reduced mass the stretch of a bond to one of its atoms is too low, by up to about half where that atom is much the lighter. The layer is held still too, so the stretch of a heavy atom's bond to one of its light atoms can be several times too low. The layer serves as the surface. Its atoms stay near their places in the lowest arrangement found in which all touch the slab, and none of the slab's moves by over about 1.8 Å. Each energy is taken against that layer alone. Whatever the equation names is added to the whole layer. Whether such a layer would form, or last at a process's temperature, isn't tested here. Each reactant and product is at its lowest found, in a cell of its own with the whole layer.", "the_layer_alone_in_rev-vdW-DF2": {"copies_by_their_bonds": {"Si to 2 Ni": 4, "Si to 3 Ni and 2 Si": 4, "Si to 2 Ni and 1 Si": 2, "Si to 3 Ni and 1 Si": 2, "Si to 1 Ni": 2}, "contacts_of_bonding_length_between_copies": {"Si–Si": 18}}, "search": "The learned potential PET-MAD began 18 scans and 40 guesses with the bonds half made, and refined the lowest. DFT tried 2 of its lowest paths, and a lower one may exist. Moves between sites are taken to be faster than the step.", "known_errors": ["Against 15 barriers of small molecules on Ru, Rh, Ir and NiAl, derived from measurements (three are those of functionals that match molecular beams, one of them RPBE), the mean absolute error was 0.41 eV (46% of the mean size) in rev-vdW-DF2, 0.50 (55%) in r²SCAN+rVV10, 0.35 (39%) in optB88-vdW and 0.16 (18%) in RPBE. On average rev-vdW-DF2 put the 7 from the gas 0.56 eV (77%) too low, the 5 splittings on the surface 0.29 eV (31%) too low and the 3 recombinations 0.28 eV (22%) too high. In rev-vdW-DF2, 29 differences between them of over 0.2 eV (0.87 on average) were 58% off, and 86% had the right sign. So rev-vdW-DF2 missed our pass mark (0.2 eV and 25%, with differences under 50% off and 85% right in sign). RPBE met it. Trends between faces are barely tested. No measured case had a halogen, a precursor or a large ligand, or was on Mo or a silicide.", "That check is of clean faces. Among spectators only two values were checked, water's binding among O on Ru and CO's barrier to burning among O on Rh (with 0.44 of a layer, against the measured 0.5), and the mean absolute error was 0.18 eV (20% of the mean size) in rev-vdW-DF2, 0.33 (37%) in r²SCAN+rVV10, 0.18 (21%) in optB88-vdW and 0.27 (30%) in RPBE. These are too few for a pass.", "A lower arrangement may exist. A fragment that is no step's reactant has seldom had such a start.", "Of 161 random states and tops on covered faces, a search twice as long from another seed found one lower by over 0.1 eV for 29 (18%), by 1.12 eV at most, and only a higher one for 25. It found one for 1 of the 2 that had none.", "In 14 random cases with no spin in the narrower cells, VASP's r²SCAN+rVV10 gave the saddles' heights over their two ends within 0.008 eV of this program's on average (1.0% of their mean size), and 0.04 eV at worst."], "outcome": "The top is a saddle that was converged on DFT's forces, with a negative curvature along its mode. DFT relaxations from its two sides gave the structures before and after it. Those could stop at 0.05 eV/Å, so either may be a shelf and no true minimum.", "top_above_the_reactants_eV": {"covered": {"rev-vdW-DF2": 0.98, "r²SCAN+rVV10": 1.21, "optB88-vdW": 0.97, "RPBE": 1.21, "range": "0.24 eV, 22% of their mean size (0.24 eV without RPBE)"}, "clean": {"rev-vdW-DF2": 1.19, "r²SCAN+rVV10": 1.27, "optB88-vdW": 1.24, "RPBE": 1.28}}, "top_above_the_products_eV": {"covered": {"rev-vdW-DF2": 1.69, "r²SCAN+rVV10": 2.05, "optB88-vdW": 1.79, "RPBE": 1.67, "range": "0.38 eV, 21% of their mean size (0.36 eV without RPBE)"}, "clean": {"rev-vdW-DF2": 1.07, "r²SCAN+rVV10": 1.17, "optB88-vdW": 1.11, "RPBE": 1.15}}, "reaction_energy_eV": {"covered": {"rev-vdW-DF2": -0.71, "r²SCAN+rVV10": -0.83, "optB88-vdW": -0.82, "RPBE": -0.46, "range": "0.37 eV, 52% of their mean size (0.12 eV without RPBE)", "signs": "agree"}, "clean": {"rev-vdW-DF2": 0.12, "r²SCAN+rVV10": 0.11, "optB88-vdW": 0.13, "RPBE": 0.13}}, "rise_of_the_top_from_the_clean_face_eV": {"rev-vdW-DF2": -1.04, "r²SCAN+rVV10": -1.08, "optB88-vdW": -1.08, "RPBE": -1.05, "range": "0.04 eV, 4% of their mean size (0.04 eV without RPBE)", "signs": "agree"}, "rates": {"about": "By transition-state theory, at kT/h over the highest in free energy of the top and the two sides, with no tunnelling, diffusion or count of equivalent paths. Where two fragments meet, a constant is per site, and is to be multiplied by both coverages. The adsorbate's atoms vibrate harmonically on a rigid slab, with imaginary modes and those under 50 cm⁻¹ raised to that, which understates the entropy of what is loosely bound. They leave out the layer's own vibrations and the entropy of its arrangements.", "°C": [200, 300, 400], "forward": {"rev-vdW-DF2_zero_point_change_to_the_top_eV": -0.15, "rev-vdW-DF2_prefactor_over_the_top_at_300_°C_per_s": "2.0e+12", "log10_rate_constant_per_s": {"rev-vdW-DF2": [3.5, 5.0, 6.1], "r²SCAN+rVV10": [1.0, 3.0, 4.4], "optB88-vdW": [3.6, 5.1, 6.2], "RPBE": [1.0, 3.0, 4.4], "range": [2.6, 2.1, 1.8], "range_without_RPBE": [2.6, 2.1, 1.8]}}, "backward": {"rev-vdW-DF2_zero_point_change_to_the_top_eV": -0.08, "rev-vdW-DF2_prefactor_over_the_top_at_300_°C_per_s": "6.7e+12", "log10_rate_constant_per_s": {"rev-vdW-DF2": [-4.4, -1.3, 0.8], "r²SCAN+rVV10": [-8.2, -4.5, -1.9], "optB88-vdW": [-5.5, -2.2, 0.0], "RPBE": [-4.2, -1.2, 0.9], "range": [4.0, 3.3, 2.8], "range_without_RPBE": [3.8, 3.2, 2.7]}}}, "in_rev-vdW-DF2": {"apart": {"OH*": "O to 1 Si", "H*": "H to 1 Si", "O*": "O to 2 Si"}, "along_the_path": {"before": {"eV_against_the_top_on_the_structures_mesh": -0.27, "parting_O1–H2_Å": 0.99, "bonded": "O to 2 Si"}, "top": {"eV_against_the_top_on_the_structures_mesh": 0.0, "parting_O1–H2_Å": 1.24, "bonded": "O to 2 Si; H to 1 Si"}, "after": {"eV_against_the_top_on_the_structures_mesh": -1.58, "parting_O1–H2_Å": 2.81, "bonded": "O to 2 Si; H to 1 Si"}}, "at_the_top": {"bonds_to_the_slab_Å": {"O1–Si(l)": [1.78, 1.81], "H2–Si(l)": [1.85]}, "own_bonds_Å": {"O1–H2": 1.24}, "bader_charge_e": -1.22, "bader_charges_e": {"O1": -1.47, "H2": 0.25}, "work_function_eV": {"the_layer_alone": 4.92, "with_it": 4.8}, "wavenumbers_cm-1": "1369i 297 433 489 890 1116", "structure_Å": "O1 0.00 0.00 2.04; H2 0.39 -1.13 2.34; Si(l) 0.96 0.34 0.54; Si(l) -1.66 0.38 1.51; Si(l) 1.14 -2.64 1.56"}}, "notes_on_the_results": {"doubts": ["OH* moves an atom of the slab or the layer by 0.83 Å, so it doesn't simply lie on the face as that was cut.", "H* moves an atom of the slab or the layer by 0.86 Å, so it doesn't simply lie on the face as that was cut."]}, "run_times": ["a search for a fragment's layers with the learned potential PET-MAD (97 atoms): 3,870 s on 16 vCPUs (AMD EPYC).", "anneals by molecular dynamics, and relaxations with a learned potential, and not DFT (86 atoms): 100 s on one shared H100.", "relaxations with a learned potential, and not DFT (86 atoms): 1 s on one shared H100.", "rev-vdW-DF2 relaxation of a slab in our DFT code, 5 runs (86 atoms): 56 to 94 s each on 16 vCPUs (AMD EPYC).", "rev-vdW-DF2 single point on a slab in our DFT code, with a search for lower electronic states, 3 runs (86 to 88 atoms): 22 to 962 s each on 16 vCPUs (AMD EPYC, Intel Xeon).", "a search for a fragment's poses with the learned potential PET-MAD (88 atoms): 176 s on 16 vCPUs (Intel Xeon).", "a search for a step's saddles with the learned potential PET-MAD (88 atoms): 713 s on 16 vCPUs (AMD EPYC).", "rev-vdW-DF2 search for a saddle and its ends in our DFT code, with the learned potential PET-MAD choosing the steps (88 atoms): 1,010 s on 16 vCPUs (AMD EPYC).", "r²SCAN+rVV10 single point on a slab in our DFT code, with a search for lower electronic states, 2 runs (86 to 88 atoms): 149 to 154 s each on 16 vCPUs (AMD EPYC).", "optB88-vdW single point on a slab in our DFT code, with a search for lower electronic states, 2 runs (86 to 88 atoms): 36 to 45 s each on 16 vCPUs (AMD EPYC).", "RPBE single point on a slab in our DFT code, with a search for lower electronic states, 2 runs (86 to 88 atoms): 39 to 43 s each on 16 vCPUs (AMD EPYC).", "rev-vdW-DF2 force constants of an adsorbate by finite differences in our DFT code (88 atoms): 141 s on 16 vCPUs (AMD EPYC)."]}